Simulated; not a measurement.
{"formula": "Sr4Bi3F17", "space_group": "P1", "property": "refractive index and optical absorption", "method": {"name": "r²SCAN with spin–orbit coupling, by independent particles, with the shift that would give HSE06's gap without the coupling, and without excitons, local fields or phonons", "program": "dft", "known_error": "In our tests it missed 15 measured gaps of compounds of Tl, Pb or Bi by 0.4 eV on average, mostly too low, and eight refractive indices were 4% too high."}, "notes": ["Each transition is smeared by 0.1 eV, which limits how well an onset is placed.", "The remaining notes are on the crystal's structure and ground state.", "Without spin–orbit coupling, the gap in r²SCAN of a compound of Pb, Bi or Po can be far wider than the real one, as it is in PbTe and Bi₂Te₃.", "With spin–orbit coupling a gap in r²SCAN is usually too narrow, so it needn't be nearer the real one than the gap without."], "caution": "The crystal's structure or ground state is in some doubt; see the notes after the results.", "values": {"refractive_index_at_long_wavelengths": 1.69, "electronic_permittivity": 2.86, "refractive_index_at_589_nm": 1.72, "birefringence_at_long_wavelengths": 0.004, "birefringence_at_589_nm": 0.005, "abbe_number": 40, "onset_of_direct_absorption_at_1_per_μm_eV": 5.57, "onset_above_band_gap_eV": 0.01, "onset_of_direct_absorption_at_10_per_μm_eV": 5.68, "direct_absorption_at_589_nm_per_μm": 0, "efficiency_of_an_ideal_solar_cell_0.5_μm_thick_by_direct_absorption_percent": 0.0}, "structure": {"cell": {"a": 9.132, "b": 9.16, "c": 9.196, "alpha": 73.14, "beta": 73.11, "gamma": 73.37}, "sites": [["Sr", "1a", 0, 0, 0], ["Sr", "1a", 0.037, 0.6392, 0.7886], ["Sr", "1a", 0.2024, 0.9529, 0.3564], ["Sr", "1a", 0.2507, 0.5943, 0.1528], ["Sr", "1a", 0.3541, 0.2056, 0.9459], ["Sr", "1a", 0.4025, 0.8556, 0.7461], ["Sr", "1a", 0.5619, 0.164, 0.3181], ["Sr", "1a", 0.6062, 0.8034, 0.0972], ["Bi", "1a", 0.1214, 0.2823, 0.5968], ["Bi", "1a", 0.4547, 0.518, 0.5078], ["Bi", "1a", 0.6846, 0.4419, 0.8925], ["Bi", "1a", 0.7668, 0.0756, 0.6662], ["Bi", "1a", 0.8456, 0.7456, 0.4344], ["Bi", "1a", 0.9212, 0.3533, 0.2134], ["F", "1a", 0.0178, 0.0651, 0.7002], ["F", "1a", 0.0573, 0.5637, 0.5215], ["F", "1a", 0.0555, 0.8257, 0.257], ["F", "1a", 0.0958, 0.1494, 0.1238], ["F", "1a", 0.1137, 0.2509, 0.3522], ["F", "1a", 0.1391, 0.4411, 0.0287], ["F", "1a", 0.1657, 0.7585, 0.9145], ["F", "1a", 0.2288, 0.1116, 0.7997], ["F", "1a", 0.2592, 0.4149, 0.7127], ["F", "1a", 0.2799, 0.74, 0.5923], ["F", "1a", 0.305, 0.9023, 0.0463], ["F", "1a", 0.3272, 0.0605, 0.5087], ["F", "1a", 0.3374, 0.391, 0.3921], ["F", "1a", 0.3766, 0.6961, 0.298], ["F", "1a", 0.4416, 0.0402, 0.1879], ["F", "1a", 0.4623, 0.3607, 0.075], ["F", "1a", 0.5093, 0.651, 0.9736], ["F", "1a", 0.5063, 0.5343, 0.7397], ["F", "1a", 0.5467, 0.2412, 0.5927], ["F", "1a", 0.5549, 0.9789, 0.8398], ["F", "1a", 0.6181, 0.6925, 0.4083], ["F", "1a", 0.638, 0.4297, 0.298], ["F", "1a", 0.6417, 0.9412, 0.5392], ["F", "1a", 0.6633, 0.2001, 0.8665], ["F", "1a", 0.7617, 0.9227, 0.2134], ["F", "1a", 0.7678, 0.6544, 0.7141], ["F", "1a", 0.7901, 0.2387, 0.095], ["F", "1a", 0.8118, 0.56, 0.0147], ["F", "1a", 0.843, 0.1342, 0.385], ["F", "1a", 0.8438, 0.8749, 0.894], ["F", "1a", 0.8463, 0.3306, 0.5806], ["F", "1a", 0.9505, 0.5832, 0.2598], ["F", "1a", 0.9672, 0.3544, 0.8208], ["F", "1a", 0.9643, 0.8605, 0.5606]], "relaxed_in": "r²SCAN", "starting_structure": "a guess, made by putting other elements into another crystal's structure, and relaxing or resizing it with learned potentials"}, "ground_state": {"method": "r²SCAN", "program": "dft", "energy_above_hull_meV_per_atom": 0, "magnetic_order": "none"}, "notes_on_the_results": {"notes": ["Every transition is moved up by 0.95 eV, which without the coupling would make the least direct gap 6.41 eV, as in HSE06. The coupling narrows r²SCAN's least direct gap by 0.84 eV, to 4.62 eV, which the shift makes 5.57 eV. It narrows r²SCAN's band gap by 0.83 eV, and the same change turns the 6.39 eV in HSE06 into 5.56 eV.", "All polarisations reach 1 per μm together, at 5.57 eV.", "Up to 13 eV, the mean ε₂, smoothed by 0.1 eV, has peaks of 3.4 at 6.0 eV, 3.4 at 8.2 eV and 2.4 at 10.2 eV.", "Without the coupling, by the same functional and shift, absorption would reach 1 per μm at 6.41 eV, which is 0.02 eV above its band gap of 6.39 eV; the spread between polarisations would be 0.13 eV; the index at 589 nm would be 1.69; the Abbe number would be 51.1; a film's efficiency would be 0.0%.", "The remaining notes are on the crystal's structure and ground state.", "The ground state's band edges weren't searched for again with spin–orbit coupling, so its gap with that may be too wide."]}, "run_times": {"this_property": ["r²SCAN single point (48 atoms, 3×3×3 k-mesh): 32 s on 16 vCPUs (AMD EPYC).", "HSE06 single point with band energies (48 atoms, 8 k-points, bands at 6 k-points): 74 s on 32 vCPUs (AMD EPYC).", "r²SCAN+SOC single point with band energies (48 atoms, 3×3×3 k-mesh, with a search for the band edges over many further k-points): 1.7 min on 16 vCPUs (AMD EPYC).", "r²SCAN+SOC single point with independent-particle optics (48 atoms, 12 k-points, 96-point k-mesh for the optics, 778 bands): 17 min on 16 vCPUs (AMD EPYC).", "r²SCAN single point with independent-particle optics, 2 runs (48 atoms, 389 bands): 1.9 min (3×3×3 k-mesh, k·p interpolation between the k-points) and 3.0 min (12 k-points, 96-point k-mesh for the optics) on 16 vCPUs (AMD EPYC).", "Together these used 7.2 vCPU-hours."]}}